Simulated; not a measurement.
{"formula": "Fr2InGaCl6", "space_group": "Fm-3m", "property": "electric field gradients and quadrupole couplings", "method": {"name": "r²SCAN+rVV10", "program": "dft", "known_error": "In our tests on 74 crystals, 83 quadrupole couplings of various elements lay typically 10% from the measured ones, and within 25% four times in five, though small ones can be far off."}, "notes": ["The gradients are for atoms at rest. Vzz is the tensor's principal value of largest size. A coupling is the size of eQVzz/h, for the isotope's tabulated quadrupole moment Q (Stone, IAEA, INDC(NDS)-0833, 2021).", "Spin–orbit coupling is left out, which can move the gradients at and beside In. In our tests it moved some heavy elements' by next to nothing, and Bi's in Bi₂Se₃ by over half.", "The remaining notes are on the crystal's structure and ground state.", "Nearly all the compounds of Fr from which the hull is built are copies of like elements' compounds, so a missing competing phase is likelier than usual.", "The gap of a halide in r²SCAN+rVV10 is typically 25 to 35% too narrow, by our tests."], "values": {"sites": {"Fr": {"Vzz_1e21_V_per_m2": 0.0}, "In": {"Vzz_1e21_V_per_m2": 0.0}, "Ga": {"Vzz_1e21_V_per_m2": 0.0}, "Cl": {"Vzz_1e21_V_per_m2": 12.8, "asymmetry": 0.0, "Vzz_axis": "along ⟨100⟩ (along its bonds to Ga and In)", "isotope": "35Cl", "quadrupole_coupling_size_MHz": 25.3, "highest_NQR_line_MHz": 12.6}}}, "structure": {"cell": {"a": 10.719}, "sites": [["Fr", "8c", 0.25, 0.25, 0.25], ["In", "4a", 0, 0, 0], ["Ga", "4b", 0.5, 0.5, 0.5], ["Cl", "24e", 0.2362, 0, 0]], "relaxed_in": "r²SCAN+rVV10", "starting_structure": "a guess, made by putting other elements into another crystal's structure, with its cell estimated from like compounds, by learned potentials and a fit to DFT's volumes"}, "ground_state": {"method": "r²SCAN+rVV10", "program": "dft", "energy_above_hull_meV_per_atom": 40, "magnetic_order": "none"}, "notes_on_the_results": {"notes": ["Among the atoms of Cl, Vzz lies along 3 different directions.", "By Löwdin's projections, Cl's p orbital along the axis of Vzz holds 1.66 electrons, and the two across it 1.93 each on average. These counts move charge from anions to cations, so they compare only between sites with like neighbours, and to about 0.03 electron. In our tests such counts followed large changes of a gradient, but not always those of about 10%."]}, "run_times": {"this_property": ["r²SCAN+rVV10 single point with electric field gradients (10 atoms, 5×5×5 k-mesh): 28 s on 4 vCPUs (Intel Xeon).", "r²SCAN+rVV10 single point (10 atoms, 5×5×5 k-mesh): 33 s on 4 vCPUs (Intel Xeon).", "Together these used 4.1 vCPU-minutes."]}}